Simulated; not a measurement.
{"formula": "LiZnAsO4", "space_group": "R3", "property": "refractive index and optical absorption", "method": {"name": "r²SCAN by independent particles, moved to HSE06's gap, without excitons, local fields, phonons or spin–orbit coupling", "program": "dft", "known_error": "In our tests on 54 crystals with direct gaps over 1.2 eV, it missed the refractive index measured below the gap by 3% on average, while Abbe numbers were about a quarter too high, and absorption near the edge was often only half the measured."}, "notes": ["The remaining notes are on the crystal's structure and ground state.", "The gap in r²SCAN is typically 20 to 30% too narrow, by our tests."], "values": {"refractive_index_at_long_wavelengths": 1.67, "electronic_permittivity": 2.79, "refractive_index_at_589_nm": 1.69, "refractive_index_at_589_nm_by_polarisation": {"across c": 1.68, "along c": 1.7}, "birefringence_at_long_wavelengths": 0.016, "birefringence_at_589_nm": 0.016, "abbe_number": 50, "onset_of_direct_absorption_at_1_per_μm_eV": 5.48, "onset_above_band_gap_eV": 0.29, "onset_of_direct_absorption_at_10_per_μm_eV": 6.02, "direct_absorption_at_589_nm_per_μm": 0, "efficiency_of_an_ideal_solar_cell_0.5_μm_thick_by_direct_absorption_percent": 0.0}, "structure": {"cell": {"a": 14.057, "c": 9.365}, "sites": [["Li", "9b", 0.0174, 0.2081, 0], ["Li", "9b", 0.1422, 0.6886, 0.1654], ["Zn", "9b", 0.0211, 0.2138, 0.331], ["Zn", "9b", 0.1416, 0.686, 0.4968], ["As", "9b", 0.0166, 0.2137, 0.6663], ["As", "9b", 0.1369, 0.6832, 0.8326], ["O", "9b", 0.0054, 0.3277, 0.6658], ["O", "9b", 0.01, 0.6677, 0.8353], ["O", "9b", 0.0801, 0.2072, 0.8155], ["O", "9b", 0.0837, 0.2102, 0.5178], ["O", "9b", 0.1016, 0.2125, 0.1642], ["O", "9b", 0.2052, 0.7486, 0.6825], ["O", "9b", 0.2076, 0.7506, 0.9804], ["O", "9b", 0.2169, 0.1127, 0.6644]], "relaxed_in": "r²SCAN", "starting_structure": "a calculated one from the Materials Project"}, "ground_state": {"method": "r²SCAN", "program": "dft", "energy_above_hull_meV_per_atom": 0, "magnetic_order": "none"}, "notes_on_the_results": {"notes": ["Every transition is moved up by 1.33 eV, which makes the least direct gap 5.19 eV, as in HSE06. That is also its band gap.", "The transition across r²SCAN's least direct gap, at Γ, is weak: its Kane energy 2|p|²/m is 0.01 eV, as a mean over polarisations (0.00 across c and 0.04 along c). The first transition at that point whose mean Kane energy is 1 eV or more lies 0.34 eV higher.", "Some polarisation reaches 1 per μm at 5.37 eV, and at 5.52 eV all of them do, a spread of 0.15 eV. By axis, it is first reached at 5.52 eV across c and 5.37 eV along c.", "Up to 12 eV, the mean ε₂, smoothed by 0.1 eV, has peaks of 1.6 at 8.2 eV and 1.9 at 9.1 eV.", "The onsets share the error of HSE06's gap. In our tests on crystals other than halides to which it gave 4 to 6 eV, HSE06 missed 14 measured band gaps by 0.4 eV on average, nearly always too narrow, and 28 edges of absorption by as much, either way."]}, "run_times": {"this_property": ["HSE06 single point with band energies (42 atoms, 3×3×3 k-mesh, bands at 3 k-points): 1.8 min on 16 vCPUs (AMD EPYC).", "r²SCAN single point with independent-particle optics (42 atoms, 28 k-points, 280 bands, k·p interpolation between the k-points): 3.2 min on 4 vCPUs (AMD EPYC).", "r²SCAN single point with independent-particle optics (42 atoms, 28 k-points, 1 k-point for the optics, 70 empty bands): 28 s on 16 vCPUs (AMD EPYC).", "Together these used 49 vCPU-minutes."]}}